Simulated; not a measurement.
{"formula": "YbSiN2", "space_group": "P2_1/c", "property": "band gap", "method": {"name": "HSE06, without phonons or spin–orbit coupling, but for the values that name the coupling", "program": "dft", "known_error": "In our tests on two compounds of divalent ytterbium, HSE06's gap without spin–orbit coupling was 0.3 and 0.85 eV narrower than the measured one."}, "notes": ["HSE06's band edges were sought on its k-mesh, at points where the ground state's bands lie at or near their edges, and where its own levels pointed to a narrower gap. So a place that symmetry doesn't fix is usually taken from those bands, and is only rough.", "The change that spin–orbit coupling makes to the gap is from HSE06 made self-consistent with it.", "HSE06 puts ytterbium's filled 4f levels too high, so a gap that starts from them is too narrow, and far too narrow with the coupling.", "Coordinates of k are in the reciprocal axes of the conventional cell.", "The remaining notes are on the crystal's structure and ground state.", "r²SCAN binds trivalent Yb too weakly, by about 0.6 eV for each Yb atom beyond its usual error, and divalent YbCl₂ by 0.4, in our tests against measurement.", "r²SCAN puts ytterbium's filled 4f states too high, so the real gap may be much wider than r²SCAN's."], "structure": {"cell": {"a": 5.567, "b": 7.211, "c": 5.359, "beta": 111.35}, "sites": [["Yb", "4e", 0.1548, 0.0922, 0.3204], ["Si", "4e", 0.4007, 0.6425, 0.404], ["N", "4e", 0.2712, 0.0782, 0.9338], ["N", "4e", 0.308, 0.6831, 0.0659]], "relaxed_in": "r²SCAN", "starting_structure": "a guess, made by putting other elements into another crystal's structure, and relaxing or resizing it with learned potentials"}, "values": {"band_gap_eV": 2.76, "gap_type": "indirect, but nearly direct", "valence_top_at": "near k = (0.08, 0, 0.15)", "conduction_bottom_at": "Γ", "least_direct_gap_eV": 2.77, "least_direct_gap_at": "Γ", "band_gap_with_spin_orbit_eV": 2.2, "gap_type_with_spin_orbit": "direct, or nearly so", "least_direct_gap_with_spin_orbit_eV": 2.2}, "ground_state": {"method": "r²SCAN", "program": "dft", "energy_above_hull_meV_per_atom": 86, "band_gap_eV": 0.91, "band_gap_with_spin_orbit_eV": 0.52, "magnetic_order": "none"}, "notes_on_the_results": {"notes": ["At their nearest, the two edges' k-points lie 0.24 Å⁻¹ apart."]}, "run_times": {"this_property": ["HSE06 single point with band energies, 2 runs (16 atoms): 59 s (3×3×3 k-mesh, bands at 1 k-point) and 3.9 min (90 k-points, bands at 12 k-points) on 16 vCPUs (Intel Xeon).", "HSE06+SOC single point with band energies (16 atoms, 3×3×3 k-mesh, bands at 1 k-point): 5.8 min on 16 vCPUs (Intel Xeon).", "Together these used 2.8 vCPU-hours."]}}